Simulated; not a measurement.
{"formula": "Mo3Ga", "space_group": "Pm-3n", "property": "relaxed structure and ground state", "method": {"name": "r²SCAN+D3", "program": "dft", "in_general": "The crystal is relaxed with density functional theory in a plane-wave PAW code, using r²SCAN+D3, with spin. That is r²SCAN, a meta-GGA functional, with the D3(BJ) correction for dispersion forces. DFT starts from a learned potential's guess (PET-MAD or PET-OMat) where that lies near the starting structure, and from the starting structure too where the guess goes far. A few collinear magnetic orders are tried wherever a moment survives, and the relaxation keeps the starting symmetry unless such an order lowers it. All this is at 0 K, for perfectly ordered crystals, without zero-point energy, spin–orbit coupling or a Hubbard U. D3 adds an attraction between pairs of atoms, whose strength goes by their elements and their numbers of neighbours. It is used with Becke–Johnson damping and without its three-body term. D4 has one, but its pair terms differ too, since they depend on charges and have other fitted numbers. In the binding between layers, chains or molecules, that difference outweighed the triples in about half of 38 crystals that we compared. For some elements the pairs' strength can change abruptly with the number of neighbours, which put steps of up to 75 meV per atom in the energies of their measured crystals as we scaled the cells. Such steps turned up with Cr, Mn, Fe, Co, Ni, Ge, Mo, Tc, Ru, Pd, In, Sn, W, Re, Tl and Pb, though seldom with some of them."}, "notes": ["The dispersion term of r²SCAN+D3 can change abruptly with an atom's number of neighbours. As we scaled measured crystals' cells, this put steps of up to 13 meV per atom in the energies of some with Mo. We didn't check this crystal or its elements' references for such a step. One could make its cell and energy wrong."], "values": {"volume_Å3_per_atom": 14.86, "density_g_per_cm3": 9.99, "formation_energy_eV_per_atom": -0.203, "band_gap_eV": 0.0, "magnetic_order": "none"}, "structure": {"cell": {"a": 4.917}, "sites": [["Mo", "6c", 0.25, 0, 0.5], ["Ga", "2a", 0, 0, 0]], "relaxed_in": "r²SCAN+D3", "starting_structure": "a measured one from the Crystallography Open Database", "before_relaxation": {"space_group": "Pm-3n", "cell": {"a": 4.945}, "sites": [["Mo", "6c", 0.25, 0, 0.5], ["Ga", "2a", 0, 0, 0]]}}, "measured": ["Measured at 300 K: a = 4.945 Å (Routledge et al., Chemistry of Materials, 2021; COD 4003990). The relaxed volume is 1.7% smaller."], "notes_on_the_results": {"notes": ["Relaxed Mo₃Ga: space group Pm-3n, 8 atoms in the primitive cell, 14.86 Å³ per atom, 9.99 g/cm³", "Neighbours: Mo has 10 Mo (2 at 2.46 and 8 at 3.01 Å) and 4 Ga at 2.75 Å. Ga has 12 Mo at 2.75 Å [icosahedron].", "Formation energy: −0.203 eV per atom, from bcc Mo (space group Im-3m) and α-Ga (space group Cmce).", "Magnetism: no moments. No lower state came from starting with parallel spins.", "Band gap (r²SCAN+D3): none, so it is a metal. The density of states at the Fermi level, averaged over about 0.1 eV, is 0.43 per eV per atom."]}, "run_times": {"this_calculation": ["r²SCAN+D3 single point, 5 runs (8 atoms): from 3 s (256 k-points, light settings) to 5 s (686 k-points) on 4 vCPUs (AMD EPYC), summing to 20 s.", "r²SCAN+D3 relaxation (8 atoms, 500 k-points, 5 steps): 7 s on 4 vCPUs (AMD EPYC).", "r²SCAN+D3 single point with band energies (8 atoms, 500 k-points, bands at 85 k-points): 7 s on 4 vCPUs (AMD EPYC).", "s-dftd3, D3 dispersion energies at several volumes (8 atoms): 1 s on 4 vCPUs (AMD EPYC).", "Together these used 2.3 vCPU-minutes."]}}